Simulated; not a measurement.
{"formula": "Rb2Mg3GeP4", "space_group": "C222", "property": "relaxed structure and formation energy", "method": {"name": "r²SCAN+rVV10", "program": "dft"}, "notes": ["A learned potential took the relaxation's first steps, and DFT finished it. No distortion of lower symmetry was looked for, except any that an order of spins or orbitals brings, so the crystal may be unstable against one.", "The hull is built from a list of measured and predicted phases of these elements, in the same method. Most of those were relaxed by a learned potential and then loosely by DFT, which in a few left the potential's cell as it was.", "A label such as Mg1 counts that element's sites, in the structure's order.", "Our list of phases has no other structure of this formula, so none was compared.", "The gap in r²SCAN+rVV10 is typically 20 to 30% too narrow, by our tests."], "values": {"formation_energy_eV_per_atom": -0.65, "energy_above_hull_meV_per_atom": 19, "cohesive_energy_eV_per_atom": 3.19, "band_gap_eV": 1.17, "gap_is_direct": false, "least_direct_gap_eV": 1.6, "density_g_per_cm3": 2.91, "volume_Å3_per_atom": 25.17, "magnetic_order": "none", "dimensions_of_bonding": 3, "is_polar": false, "nearest_neighbours_Å": {"Ge–P": 2.4, "Mg–P": 2.53, "Rb–P": 3.56}, "neighbours": {"Rb": "8 P at 3.56 to 3.79 Å [RbP₈ cube]", "Mg1": "4 P at 2.53 Å, 2 Mg at 2.98 Å and 2 Ge at 2.98 Å [MgP₄ tetrahedron, angles 102 to 114°]", "Mg2": "4 P at 2.66 Å [MgP₄ tetrahedron, angles 106 to 117°]", "Mg3": "4 P at 2.53 Å, 2 Ge at 2.98 Å and 2 Mg at 2.98 Å [MgP₄ tetrahedron, angles 102 to 114°]", "Ge": "4 P at 2.40 Å and 4 Mg at 2.98 Å [GeP₄ tetrahedron]", "P": "1 Ge at 2.40 Å, 3 Mg (2 at 2.53 and 1 at 2.66 Å) and 4 Rb at 3.56 to 3.79 Å"}, "lowest_mixture_of_other_formulas": [{"formula": "Rb2Mg5P4", "space_group": "Cmcm", "share_of_atoms": 0.581, "formation_energy_eV_per_atom": -0.814, "structure_is_by_analogy": true}, {"formula": "Rb2Ge3P3", "space_group": "C2/m", "share_of_atoms": 0.267, "formation_energy_eV_per_atom": -0.376, "structure_is_by_analogy": true}, {"formula": "Rb3P7", "space_group": "P4_1", "share_of_atoms": 0.093, "formation_energy_eV_per_atom": -0.508, "structure_is_by_analogy": true}, {"formula": "Mg3P2", "space_group": "Ia-3", "share_of_atoms": 0.06, "formation_energy_eV_per_atom": -0.811, "structure_is_from": "the Materials Project"}], "energy_above_that_mixture_meV_per_atom": 19}, "structure": {"cell": {"a": 5.967, "b": 14.132, "c": 5.968}, "sites": [["Rb", "4k", 0.25, 0.25, 0.256], ["Mg", "2a", 0, 0, 0], ["Mg", "2b", 0, 0.5, 0], ["Mg", "2c", 0.5, 0, 0.5], ["Ge", "2d", 0, 0, 0.5], ["P", "8l", 0.2317, 0.0987, 0.7319]], "relaxed_in": "r²SCAN+rVV10", "before_relaxation": {"source": "a calculated one, made by putting other elements into a structure from the Materials Project or the Crystallography Open Database and relaxing it with the learned potential PET-OMat", "space_group": "C222", "cell": {"a": 6.051, "b": 14.356, "c": 6.06}, "sites": [["Rb", "4k", 0.25, 0.25, 0.2606], ["Mg", "2a", 0, 0, 0], ["Mg", "2b", 0, 0.5, 0], ["Mg", "2c", 0.5, 0, 0.5], ["Ge", "2d", 0, 0, 0.5], ["P", "8l", 0.2315, 0.0976, 0.7318]]}}, "notes_on_the_results": {"notes": ["Through their 4 P, Mg1 and Mg3 each share edges with 2 Mg and 2 Ge, and corners with 4 Mg (Mg–P–Mg 113°). Through its 4 P, Mg2 shares edges with 4 Mg, and corners with 4 Ge. Through its 4 P, Ge shares edges with 4 Mg, and corners with 4 Mg. That count leaves out Rb.", "The formation energy is relative to bcc Rb, hcp Mg, diamond Ge and black P (measured enthalpies usually start from red P or else from white P, which lies higher).", "No moments survive from a start with parallel spins.", "The band gap is indirect, from a point near k = (0, 0, 0.43) to a point near k = (0.52, 0.08, 0.5). The least direct gap lies at Γ. Here k is in the reciprocal axes of the conventional cell."], "on_the_method": {"known_error": "On compounds with a large volume per atom in our tests, it missed measured formation enthalpies by 0.06 eV per atom and volumes by 1.7% on average. Its competing phases and elements may have used any of our builds. Put on one zero, their energies agreed within 0.13 meV per atom in nine of ten, but about one magnetic run in fifty ended in another state."}}, "run_times": {"relaxation_and_ground_state": ["r²SCAN+rVV10 single point (10 atoms, 36 k-points, spin-polarised): 8 s on 4 vCPUs (AMD EPYC 9R45).", "r²SCAN+rVV10 single point (10 atoms, 160 k-points): 3 s on one H100 GPU.", "r²SCAN+rVV10 relaxation (10 atoms, 36 k-points, 6 steps): 11 s on 4 vCPUs (AMD EPYC 9R45).", "r²SCAN+rVV10 single point with band energies, 3 runs (10 atoms, 36 k-points): from 7 s (bands at 10 k-points) to 19 s (bands at 26 k-points) on 4 vCPUs, summing to 38 s.", "Together these used 3.8 vCPU-minutes and 3 s of an H100."]}}